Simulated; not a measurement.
{"property": "binding of a point defect to a dislocation", "host": "GaP", "host_structure": "zinc-blende", "dislocation": "perfect 60° dislocation", "burgers_vector": "1/2⟨110⟩, 3.86 Å long", "line": "⟨110⟩", "glide_plane": "{111}", "core": "Ga core", "form": "glide set, with a 5/7 ring and a single period (rings as seen along the line)", "defect": "Sn in place of Ga", "series": ["Substitutes for Ga, and its vacancy, at the perfect 60° dislocation (Ga core) in GaP, by defect", "Sn in place of Ga at the dislocations of GaP, by dislocation"], "definition": "The defect's energy in the perfect crystal less that at its best place found at the core, each over the same cell without it, so that a positive value means attraction. The defect is defined by the atoms added and removed, and may take any shape. The main value has the Fermi level at the middle of each method's own gap, and on each side the charge that HSE06 makes stable there, among those found. The cores' own bands keep their filling.", "cell": "A periodic cell of 576 atoms, 15.4 Å long along the line, has two straight dislocations of opposite sign. Each lies 19 Å from the nearest other, and the cell was strained to cancel its mean stress, except along the line. They were begun undissociated, and the cell is too small for widely split partials. The two cores are chemically unlike, and can carry opposite charges, which shifts each one's electrostatic potential. One dislocation takes the defect.", "method": "Plane-wave PAW DFT in our DFT code, at 0 K, with no vibrations or spin–orbit coupling. Every run has a cutoff of 330 eV (the middle of its fade, and below the program's default for many elements) and Gaussian smearing of 0.01 eV. r²SCAN relaxed the structures, at its own lattice. The values in HSE06 and a dielectric-dependent r²SCAN hybrid (10.7% exact exchange, which is 1/ε∞ in r²SCAN) are single points on those. Each supercell's energy follows our DFT code's search for lower electronic states, magnetic ones included. The reference is a perfect supercell of 576 atoms with the same length along the line. Forces are under 0.02 eV/Å, at the k-point (¼, ¼, ¼). Charged cells have Kumagai and Oba's correction, with r²SCAN's static permittivity (a mean of 11.4), and the two cells are aligned by the potential at the atoms farthest from the cores. A charge counts only where our own test finds its carriers bound to the defect, and not spread through the cell or along a core. A carrier that only a hybrid's own relaxation would trap is missed.", "search": "At the core the learned potential PET-MAD made 56 relaxations, from unlike sites and from random leaps. At each charge of the main search another learned potential relaxed 33 starts. DFT relaxed 26 structures: the lowest of those and some sites picked for their strain or bonding, and at other charges its own lowest and some with a bond opened. The perfect crystal was searched likewise, with 4 in DFT.", "known_errors": "This kind of calculation missed its small check against measurements. In Si, r²SCAN binds neutral O 44% and neutral B 90% more strongly than measured, and neutral Au 53% more weakly, though measurements average over sites. A weaker check of sites, mostly against images of nitride alloys, passed with 9 of 10: in eight cases in GaN, AlN and diamond (four from one experiment) r²SCAN puts the solute on the observed side of the core, as its size alone would, and in GaN it picks the dislocation that gathers more Al, but not the one that gathers more Mg. Binding energies in other hosts, and the charge levels, are unchecked. In 15 repeats, a cell with 1.8 times the atoms changed r²SCAN's binding by 0.025 eV (3%) on average, and by up to 0.08 eV (20%) for a charged dopant in GaAs. In 5, a longer line changed it by 0.016 eV (1%) on average. In 29 random cases, two searches from different seeds, one twice as wide and neither with exchanges of atoms, gave main values within 0.05 eV in 25. For a vacancy and an interstitial in SiC they differed by 0.6 and 0.7 eV (19 and 66%). In 6 cases the energy at some charge differed by over 0.1 eV, so the other charges and the levels are less sure. On 67 bindings in 14 semiconductors, r²SCAN in VASP differed by 0.024 eV (2%) on average, and at most by 0.18 eV (43%), for Cu in InP. That leaves out five in which VASP ended in another spin state, and those in which it gave no value. In 58 tests of r²SCAN, PBEsol and RPBE on small cells, these settings gave forces within 0.5% of those at 600 eV with the default cores.", "doubts": ["A charged defect's binding here includes the electrostatic potential of a charged line, which depends on the distance to the other core, and in a real crystal on its screening."], "charge": {"at_the_core": -1, "in_the_perfect_crystal": 1}, "binding_energy_eV": {"r²SCAN": 0.91, "HSE06": 0.72, "dielectric-dependent r²SCAN hybrid": 0.83}, "agreement": "All find attraction. They span 0.19 eV, or 23% of their mean size.", "by_charge": {"+1": {"r²SCAN at the core": "4 P at 2.52–2.65 Å, 0.0 μB", "r²SCAN in the perfect crystal": "4 P at 2.50 Å, 0.0 μB", "binding_eV": {"r²SCAN": 0.11, "HSE06": 0.06}}, "0": {"r²SCAN at the core": "2 P + 2 Ga at 2.47–2.92 Å, 1.0 μB", "r²SCAN in the perfect crystal": "leaves electrons in a band"}, "−1": {"r²SCAN at the core": "2 P + 2 Ga at 2.47–2.81 Å, 0.0 μB", "r²SCAN in the perfect crystal": "leaves electrons in a band"}, "−3": {"r²SCAN at the core": "leaves electrons in a band", "r²SCAN in the perfect crystal": "not calculated"}}, "charge_levels": {"about": "Transitions between the charges that count, in eV above the perfect crystal's valence edge, so with no shallow, hydrogen-like ones. HSE06 has only the charges that r²SCAN makes stable, or nearly so, in or near its gap, at the core or in the crystal. The core's are given only within the window in which the clean core stays neutral, as judged by the clean array's bands and by opening or forming a bond to trap two carriers, with like trials of one. Here it's narrowed by a deeper trap, which separate runs found by relaxing a guest's charged form without the guest.", "r²SCAN": {"crystal's_gap": 1.85, "in_the_perfect_crystal": "none found", "window": [0.22, 1.11], "at_the_core": {"+1/0": 0.41, "0/−1": 0.64}, "binding_eV_with_the_Fermi_level_at_the_window's_ends": [0.11, 1.28]}, "HSE06": {"crystal's_gap": 2.23, "in_the_perfect_crystal": "none found", "window": [0.28, 1.47], "at_the_core": {"+1/0": 0.67, "0/−1": 0.89}, "binding_eV_with_the_Fermi_level_at_the_window's_ends": [0.06, 1.43]}}, "by_place": {"about": "r²SCAN's binding at each unlike place that it relaxed, with the charge +1 there and in the perfect crystal.", "columns": ["x from the core's middle (Å)", "y", "the clean site's volume (% over the crystal's)", "nearest atoms", "binding (eV)"], "rows": [[2.3, -2.5, 10.5, "4 P at 2.52–2.65 Å", 0.11], [2.0, 0.8, 0.0, "3 P + 1 Ga at 2.47–2.57 Å", 0.09], [-1.4, -2.5, 8.9, "4 P at 2.52–2.60 Å", 0.08], [-9.1, -8.9, 0.2, "4 P at 2.49–2.50 Å", 0.05, "between the dislocations"], [5.3, 0.6, -0.8, "4 P at 2.47–2.55 Å", 0.03], [0.0, 0.9, 18.7, "2 P + 2 Ga at 2.47–3.03 Å", -0.04], [-0.2, 1.0, 18.7, "2 P + 1 Ga at 2.43–2.63 Å", -0.12], [-1.6, 3.9, -6.7, "4 P at 2.45–2.50 Å", -0.29]]}, "structures_in_r²SCAN": {"about": "Of the main states. Atoms are given in Å from the guest, with z along the line, and at the core y normal to {111}. The crystal's nearest neighbours are 2.36 Å apart. A Löwdin charge depends on its basis, and suits only a comparison of the two places.", "clean_core": {"period_ang": 3.86, "in_7.71_ang_of_line": {"rings_of_3_4_5_or_7_atoms": {"5": 2, "7": 6}, "atoms_without_their_four_usual_neighbours": {"Ga bonded to 1 Ga and 2 P": 2, "Ga bonded to 1 Ga and 3 P": 2}}, "shortest_and_longest_bonds_ang": {"Ga–P": [2.28, 2.56], "Ga–Ga": [2.41, 2.41]}, "least_and_greatest_bond_angle_deg": [93, 143]}, "at_the_core": {"ang_from_the_core's_middle": 0.9, "side": "the extra half-plane's (compressed)", "clean_site's_Voronoi_volume_percent_over_the_crystal's": 18.7, "clean_site's_neighbours": {"Ga": 1, "P": 2}, "electron's_potential_energy_at_the_clean_site_over_the_far_atoms'_eV": -0.22, "nearest_atoms": "2 P + 2 Ga at 2.47–2.81 Å", "ang_off_its_site": 0.86, "host_atoms_that_moved_over_0.3_bonds": 0, "Lowdin_charge_e": 0.29, "moment_added_to_the_cell_muB": 0.0, "charge_correction_eV": 0.07, "atoms": ["Sn 0.00 0.00 0.00", "P -2.11 -1.12 0.63", "P -0.44 2.45 0.11", "Ga 2.22 -0.08 1.40", "Ga 0.02 0.02 -2.81", "Ga 2.37 -0.14 -2.50", "P 3.24 -1.07 -0.53", "Ga -3.20 -0.32 -1.39", "Ga 1.77 3.07 -0.16", "Ga -1.33 -3.39 0.91", "Ga -1.49 3.08 -1.84", "P 2.75 2.19 1.73", "P -1.95 -1.09 -3.22", "Ga -1.51 3.06 2.06", "Ga -3.16 -0.25 2.51", "P 2.78 2.17 -2.11", "P 0.05 -4.02 -0.94"]}, "in_the_perfect_crystal": {"nearest_atoms": "4 P at 2.50 Å", "ang_off_its_site": 0.0, "host_atoms_that_moved_over_0.3_bonds": 0, "Lowdin_charge_e": 0.58, "moment_added_to_the_cell_muB": 0.0, "charge_correction_eV": 0.07, "atoms": ["Sn 0.00 0.00 0.00", "P 1.18 -0.83 -2.04", "P 1.18 -0.83 2.04", "P -2.35 -0.83 0.00", "P 0.00 2.50 0.00", "Ga -0.02 0.01 -3.91", "Ga -0.02 0.01 3.91", "Ga -3.38 0.01 -1.97", "Ga -3.38 0.01 1.97", "Ga -1.14 3.18 1.97", "Ga -1.14 3.18 -1.97", "Ga 2.28 3.18 0.00", "Ga 3.40 0.01 -1.94", "Ga -2.24 -3.21 0.00", "Ga 1.12 -3.21 -1.94", "Ga 1.12 -3.21 1.94", "Ga 3.40 0.01 1.94"]}}, "run_times": ["r²SCAN relaxation of the host alone in the dipole's cell, with a search for lower electronic states, in our DFT code (576 atoms): 45 s on one H100.", "a search of a defect's sites and shapes, with the learned potential PET-MAD, 2 runs (576 atoms): 151 to 302 s each on 16 vCPUs (AMD EPYC, AMD EPYC 9755).", "r²SCAN relaxation of the defect in the dipole's cell, with a search for lower electronic states, in our DFT code, 26 runs (576 atoms): 43 to 122 s each on one H100.", "relaxations with a learned potential, and not DFT, 7 runs (576 atoms): 4 to 8 s each on one shared H100.", "r²SCAN relaxation of the host after the guest has left, in the dipole's cell, with a search for lower electronic states, in our DFT code, 3 runs (576 atoms): 47 to 53 s each on one H100.", "HSE06 single point of the defect in the dipole's cell, with a search for lower electronic states, in our DFT code, 3 runs (576 atoms): 86 to 102 s each on one H100.", "HSE06 single point of the host alone in the dipole's cell, with a search for lower electronic states, in our DFT code (576 atoms): 85 s on one H100.", "r²SCAN relaxation of carriers that the clean core traps, in the dipole's cell, with a search for lower electronic states, in our DFT code, 6 runs (576 atoms): 64 to 160 s each on one H100.", "HSE06 single point of carriers that the clean core traps, in the dipole's cell, with a search for lower electronic states, in our DFT code, 2 runs (576 atoms): 90 to 91 s each on one H100.", "dielectric-dependent r²SCAN hybrid single point of the defect in the dipole's cell, with a search for lower electronic states, in our DFT code (576 atoms): 120 s on one H100.", "dielectric-dependent r²SCAN hybrid single point of the host alone in the dipole's cell, with a search for lower electronic states, in our DFT code (576 atoms): 116 s on one H100.", "r²SCAN relaxation of the host alone in the perfect supercell, with a search for lower electronic states, in our DFT code (576 atoms): 35 s on one H200.", "r²SCAN relaxation of the defect in the perfect supercell, with a search for lower electronic states, in our DFT code, 4 runs (576 atoms): 42 to 102 s each on one H200.", "HSE06 single point of the defect in the perfect supercell, with a search for lower electronic states, in our DFT code (576 atoms): 82 s on one H200.", "HSE06 single point of the host alone in the perfect supercell, with a search for lower electronic states, in our DFT code (576 atoms): 79 s on one H200.", "dielectric-dependent r²SCAN hybrid single point of the defect in the perfect supercell, with a search for lower electronic states, in our DFT code (576 atoms): 114 s on one H200.", "dielectric-dependent r²SCAN hybrid single point of the host alone in the perfect supercell, with a search for lower electronic states, in our DFT code (576 atoms): 112 s on one H200."]}